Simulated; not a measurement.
{"formula": "Mg2Ag6Zn", "space_group": "P4_2/mnm", "property": "orbital make-up of the electronic states", "method": {"name": "r²SCAN, with Löwdin's projections of the states", "program": "our DFT code", "known_error": "In our tests on 61 crystals, our DFT code and VASP agreed within 0.05 eV on a centre and 1 point on a share nine times in ten, but another choice of orbitals often changes a share by 10 to 60% of itself, and typically moves a centre by 0.1 eV, or by 0.3 for an early metal's d and 0.7 for a metal's p."}, "notes": ["Our DFT code projects the states on free atoms' orbitals, made orthogonal by Löwdin's method, and our own script averages over energy, so counts and shares are approximate.", "A shell's centre is the mean energy of the middle 80% of its filled states, over all its element's atoms, and its marks are the means around their 10% and 90% points. Its count includes its share of the bonds, so a formally empty shell has one too.", "In our tests against measurement (in arXiv:1505.05245 and arXiv:2007.11150), r²SCAN put the d states of Zn and Cd 1.6 to 3.2 eV too high.", "Energies are from the Fermi level, and states are counted down to −12 eV, or −17 for Zn 3d. A shell may have gaps between its marks, so its centre is a mean and needn't be a level. Weight in a distant band can pull a mark far out, and the centre too.", "Densities of states are of both spins, and are converged to about 5%, except beside narrow peaks and in dips. Those at the Fermi level are averaged over about 0.1 eV, so beside a steep edge they take in its tail."], "caution": "Some of these results are doubtful; see the notes after them.", "structure": {"cell": {"a": 8.62, "c": 4.127}, "sites": [["Mg", "4f", 0.3179, 0.3179, 0], ["Ag", "4g", 0.3528, 0.6472, 0], ["Ag", "8i", 0.0115, 0.6695, 0], ["Zn", "2a", 0, 0, 0]], "relaxed_in": "r²SCAN", "starting_structure": "a calculated one from the Alexandria database"}, "values": {"filled_shells": {"Ag 4d": {"electrons_per_atom": 9.9, "centre_eV": -5.15, "lower_mark_eV": -6.3, "upper_mark_eV": -4.0}, "Zn 3d": {"electrons_per_atom": 10.0, "centre_eV": -7.66, "lower_mark_eV": -7.7, "upper_mark_eV": -7.1}}, "states_at_the_fermi_level_per_eV_per_atom": 0.23, "mean_states_per_eV_per_atom_in_ranges_from_the_fermi_level": {"−1.5 to 0 eV": 0.27, "−0.3 to 0 eV": 0.26, "0 to 0.3 eV": 0.23, "0 to 1.5 eV": 0.24}, "shares_at_the_fermi_level_percent": {"Ag 4d": 8, "the rest": 92}, "states_at_the_fermi_level_per_eV_per_atom_of_its_element": {"Ag 4d": 0.028, "Zn 3d": 0.004}}, "ground_state": {"method": "r²SCAN", "program": "our DFT code", "energy_above_hull_meV_per_atom": 5, "magnetic_order": "none"}, "notes_on_the_results": {"notes": ["Within 1.5 eV of the Fermi level the density of states, per eV and atom and averaged over about 0.1 eV, is highest (0.33) at −0.90 eV. Within 1.5 eV of the Fermi level it is lowest (0.21) at +1.35 eV.", "The rest of the states lies in shells that aren't named, such as most elements' outer s, or in no orbital, as between the atoms. At the Fermi level it is so large that the named shells are a poor description. Most metals' empty p shells aren't projected on, so their neighbours' counts and shares take in part of that weight."]}, "run_times": {"this_property": ["Our DFT code, r²SCAN single point with density of states (18 atoms, 144 k-points, 1,024-point k-mesh for the density of states): 32 s on 16 vCPUs (AMD EPYC)."]}}